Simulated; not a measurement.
{"formula": "Sc8NSe4S3", "space_group": "R-3m", "property": "relaxed structure and formation energy", "method": {"name": "r²SCAN", "program": "dft", "known_error": "On compounds other than oxides and halides in our tests, it missed measured formation enthalpies by 0.06 eV per atom and volumes by 1.6% on average. Its competing phases and elements may have used any of our builds. Put on one zero, their energies agreed within 0.13 meV per atom in nine of ten, but about one magnetic run in fifty ended in another state."}, "notes": ["A learned potential took the relaxation's first steps, and DFT finished it. No distortion of lower symmetry was looked for, except any that an order of spins or orbitals brings, so the crystal may be unstable against one.", "The hull is built from a list of measured and predicted phases of these elements, in the same method. Most of those were relaxed by a learned potential and then loosely by DFT, which in a few left the potential's cell as it was.", "In our tests the cohesive energies of 22 transition metals missed by 0.4 eV per atom on average, and a compound carries its elements' errors in proportion.", "The states at the Fermi level are averaged over about 0.1 eV.", "A label such as Sc1 counts that element's sites, in the structure's order.", "Our list of phases has no other structure of this formula, so none was compared."], "values": {"formation_energy_eV_per_atom": -1.938, "energy_above_hull_meV_per_atom": 77, "cohesive_energy_eV_per_atom": 5.44, "band_gap_eV": 0.0, "states_at_fermi_level_per_eV_per_atom": 0.44, "unenhanced_sommerfeld_coefficient_mJ_per_K2_per_mol_of_atoms": 1.04, "density_g_per_cm3": 4.48, "volume_Å3_per_atom": 18.19, "magnetic_order": "none", "dimensions_of_bonding": 3, "is_polar": false, "nearest_neighbours_Å": {"Sc–N": 2.31, "Sc–S": 2.53, "Sc–Se": 2.72}, "neighbours": {"Sc1": "3 S at 2.53 Å, 3 Se at 2.73 Å and 9 Sc (3 at 3.53 and 6 at 3.70 Å) [ScS₃Se₃ octahedron, angles 85 to 93°]", "Sc2": "1 N at 2.31 Å, 2 S at 2.58 Å, 3 Se (2 at 2.72 and 1 at 2.95 Å) and 7 Sc at 3.20 to 3.70 Å [ScNS₂Se₃ octahedron, angles 81 to 98°]", "N": "6 Sc at 2.31 Å", "Se1": "6 Sc at 2.95 Å", "Se2": "6 Sc (4 at 2.72 and 2 at 2.73 Å)", "S": "6 Sc (2 at 2.53 and 4 at 2.58 Å)"}, "lowest_mixture_of_other_formulas": [{"formula": "Sc2SeS", "space_group": "P6_3/mmc", "share_of_atoms": 0.75, "formation_energy_eV_per_atom": -2.017, "structure_is_by_analogy": true}, {"formula": "ScN", "space_group": "Fm-3m", "share_of_atoms": 0.125, "formation_energy_eV_per_atom": -2.18, "structure_is_from": "the Materials Project"}, {"formula": "ScSe", "space_group": "P6_3/mmc", "share_of_atoms": 0.125, "formation_energy_eV_per_atom": -1.836, "structure_is_by_analogy": true}], "energy_above_that_mixture_meV_per_atom": 77}, "structure": {"cell": {"a": 7.38, "c": 18.51}, "sites": [["Sc", "6c", 0, 0, 0.2593], ["Sc", "18h", 0.1511, 0.8489, 0.069], ["N", "3a", 0, 0, 0], ["Se", "3b", 0, 0, 0.5], ["Se", "9d", 0.5, 0, 0.5], ["S", "9e", 0.5, 0, 0]], "relaxed_in": "r²SCAN", "before_relaxation": {"source": "a calculated one from the Alexandria database", "space_group": "R-3m", "cell": {"a": 7.406, "c": 18.569}, "sites": [["Sc", "6c", 0, 0, 0.2593], ["Sc", "18h", 0.1506, 0.8494, 0.069], ["N", "3a", 0, 0, 0], ["Se", "3b", 0, 0, 0.5], ["Se", "9d", 0.5, 0, 0.5], ["S", "9e", 0.5, 0, 0]]}}, "notes_on_the_results": {"notes": ["Through its 3 Se and 3 S, Sc1 shares edges with 12 Sc, and corners with 6 Sc (Sc–S/Se–Sc 180°). Through its 1 N, 3 Se and 2 S, Sc2 shares edges with 12 Sc, and corners with 6 Sc (Sc–N/S/Se–Sc 180°).", "The formation energy is relative to hcp Sc (ferromagnetic in r²SCAN, unlike the real metal; the moments lower that metal by about 40 meV per Sc atom), N₂ molecules, trigonal Se and orthorhombic S₈.", "The ScSe in the mixture lies 33 meV per atom below a measured form, which is in space group Fm-3m (COD 1537916).", "No lower state came from starting with parallel or opposed spins."]}, "run_times": {"relaxation_and_ground_state": ["The learned potential PET-MAD, first guess at the structure, which DFT may not use (16 atoms): 10 s on 4 vCPUs (Intel Xeon).", "r²SCAN single point, 7 runs (16 atoms): from 18 s (5×5×5 k-mesh, light settings) to 42 s (5×5×5 k-mesh, spin-polarised, light settings) on 4 vCPUs (Intel Xeon), summing to 3.4 min.", "r²SCAN single point, 5 runs: from 7 s (32 atoms, 64 k-points, spin-polarised, light settings) to 36 s (16 atoms, 9×9×9 k-mesh) on 16 vCPUs, summing to 1.8 min.", "r²SCAN relaxation (16 atoms, 5×5×5 k-mesh, 6 steps): 12 s on 16 vCPUs (Intel Xeon).", "r²SCAN single point with band energies (16 atoms, 196 k-points, bands at 101 k-points): 10 s on 16 vCPUs (AMD EPYC).", "Together these used 49 vCPU-minutes."]}}